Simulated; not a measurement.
{"formula": "C7H9N", "space_group": "Fdd2", "property": "refractive index and optical absorption", "method": {"name": "r²SCAN+rVV10 by independent particles, moved to HSE06's gap, without excitons, local fields, phonons or spin–orbit coupling", "program": "dft", "known_error": "In our tests on three crystals of molecules or rare-gas atoms the refractive index was 6 to 9% too high, partly because their relaxed cells are denser than the measured ones."}, "notes": ["Local fields, which are strong in a molecule or a molecular ion, would lower the index most along its bonds, and can halve the birefringence.", "The onsets rest on HSE06's gap, which is too narrow in such crystals, and leave out excitons, which lower a real edge and so take back much of that error, or reverse it. In our two tests, that gap lay 0.3 and 0.4 eV above the measured edge of absorption.", "Coordinates of k are in the reciprocal axes of the conventional cell.", "The remaining notes are on the crystal's structure and ground state.", "In a crystal of molecules, the gap in r²SCAN+rVV10 was typically 35 to 45% narrower than by G₀W₀ in our tests."], "structure": {"cell": {"a": 13.557, "b": 14.45, "c": 6.193}, "sites": [["C", "8a", 0, 0, 0], ["C", "16b", 0.0206, 0.0805, 0.886], ["C", "16b", 0.0196, 0.078, 0.6609], ["C", "16b", 0.039, 0.1622, 0.5267], ["H", "8a", 0, 0, 0.1756], ["H", "16b", 0.0376, 0.1445, 0.9695], ["H", "16b", 0.0306, 0.3108, -0.0367], ["H", "16b", 0.0852, 0.1446, 0.3882], ["H", "16b", 0.0754, 0.2166, 0.6191], ["N", "8a", 0, 0, 0.552]], "relaxed_in": "r²SCAN+rVV10", "starting_structure": "a measured one from the Crystallography Open Database"}, "values": {"refractive_index_at_long_wavelengths": 1.69, "electronic_permittivity": 2.87, "refractive_index_at_589_nm": 1.73, "refractive_index_at_589_nm_by_polarisation": {"along a": 1.53, "along b": 1.83, "along c": 1.81}, "birefringence_at_long_wavelengths": 0.265, "birefringence_at_589_nm": 0.296, "abbe_number": 28, "onset_of_direct_absorption_at_1_per_μm_eV": 5.26, "onset_above_band_gap_eV": 0.01, "onset_of_direct_absorption_at_10_per_μm_eV": 5.36, "direct_absorption_at_589_nm_per_μm": 0, "efficiency_of_an_ideal_solar_cell_0.5_μm_thick_by_direct_absorption_percent": 0.0}, "ground_state": {"method": "r²SCAN+rVV10", "program": "dft", "energy_above_hull_meV_per_atom": 123, "magnetic_order": "none"}, "notes_on_the_results": {"notes": ["Every transition is moved up by 0.87 eV, which makes the least direct gap 5.25 eV, as in HSE06. That is also its band gap, to within 0.02 eV.", "The transition across r²SCAN+rVV10's least direct gap, at the zone-boundary point k = (0.5, 0.5, 0.5), is weak: its Kane energy 2|p|²/m is 0.07 eV, as a mean over polarisations (0.08 along a, 0.07 along b and 0.04 along c). That is summed over the 2 transitions within about 0.03 eV of the lowest. The first transition at that point whose mean Kane energy is 1 eV or more lies 0.36 eV higher.", "The polarisations' onsets lie close together: their spread, from where one reaches 1 per μm to where all do, is 0.04 eV.", "Up to 12 eV, the mean ε₂, smoothed by 0.1 eV, has 5 peaks, of which the lowest in energy and the most prominent are 5.4 at 5.6 eV, 4.4 at 6.1 eV, 3.0 at 7.0 eV and 1.7 at 10.7 eV.", "The remaining notes are on the crystal's structure and ground state.", "Its volume ends 6% smaller than in the measured structure from which it began. The calculation leaves out thermal and zero-point expansion."]}, "run_times": {"this_property": ["HSE06 single point with band energies (34 atoms, 3×3×3 k-mesh, bands at 6 k-points): 24 s on 16 vCPUs (AMD EPYC).", "r²SCAN+rVV10 single point with independent-particle optics (34 atoms, 48 k-points, 12-point k-mesh for the optics, 120 bands, k·p interpolation between the k-points): 49 s on 4 vCPUs (AMD EPYC).", "r²SCAN+rVV10 single point with independent-particle optics (34 atoms, 48 k-points, 1 k-point for the optics, 50 empty bands): 50 s on 4 vCPUs (AMD EPYC).", "Together these used 13 vCPU-minutes."]}}